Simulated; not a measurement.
{"property": "XPS core-level shifts at a defect", "host": "β-Ga₂O₃", "formula": "Ga2O3", "space_group": "C2/m", "defect": "N on a site of O next to a vacancy of O", "symbol": "N_O–v_O(-1)", "charge": -1, "series": ["Core-level shifts of N in β-Ga₂O₃", "Core-level shifts of the host's atoms around a guest on a site of O next to a vacancy of O in β-Ga₂O₃"], "method": "Every value is calculated by DFT, and not measured, in the plane-wave PAW program VASP 6.6.1. The cell has 170 sites, on a lattice from r²SCAN in our DFT code, with one mean-value k-point, a cutoff of 410 eV, a finer grid for the density than usual and the PAW files Ga_d_GW, N and O. The start is the lowest state of this charge in an earlier search of many sites, shapes and spins, in r²SCAN and HSE06. Its relaxation is in the meta-GGA r²SCAN, as a closed shell. That state's bonds, charges and core levels are used to choose at most three atoms, within 5.5 Å of the defect. On that structure, r²SCAN, the screened hybrid HSE06 and the GGA PBEsol give each one's binding energy as the difference of two total energies (ΔSCF), without and with a whole core hole. Its electron leaves the cell, the valence electrons relax, and the atoms and the other core electrons are held. The hole has no spin, and there is no spin–orbit coupling. Such an energy holds a constant of the PAW file, so only its shift is given, from a reference in the same supercell. Our own code aligns each cell with the perfect one by its far atoms' core levels, and takes out the potential of a charged defect's images, as Kumagai and Oba's point charges (Phys. Rev. B 89, 195205) in the crystal's calculated static permittivity. Bader charges are from critic2, with the smooth valence density summed in the whole density's basins, so they can differ from all-electron ones. The warm-ups start from neutral atoms' density, which in a charged cell draws a harmless warning from VASP's mixer (BRMIX).", "definitions": "A positive shift is to a higher binding energy. It's that between two peaks of one sample, with one Fermi level, in the limit of few defects. A defect that moves the Fermi level also moves all the peaks together, which isn't counted. A charged defect's own potential is counted, with no screening by free carriers or by a nearby defect of the other sign. The initial-state part is from the Kohn–Sham core level in the ground state, and the screening part is the rest, which is negative where the electrons screen the hole better than at the reference. The final state is the one that an SCF with a closed shell reached, and there are no satellites, widths or intensities. Few atoms lie beside a dilute defect, so a shift doesn't show that its peak could be seen. A small v is a vacancy.", "lab_check": "This method missed its lab check, whose mark was a mean miss of 25%. On 36 shifts of a host's atom with one or two known bonds changed, r²SCAN's mean miss was 0.63 eV, or 56% of the measured shifts' mean size (59% in HSE06 and 52% in PBEsol). Of the 34 that were measured at 0.3 eV or more, it gave 33 the right sign and 1 almost no shift, but it gave the smaller shift of Si–H in silicon the wrong sign. All are lines of O, C, Si, Ge or As, so no metal's line was checked, and none was measured at a lone defect in a bulk crystal. They are of the same bond at a surface, at an interface or in a film, where its strain, screening and charge differ. Our shift was too large in 13 of the 14 where our defect was charged (mostly O–H), and too small in 15 of the 22 where it was neutral. On 6 shifts between two forms of a guest, mostly in heavily doped or implanted samples, r²SCAN's mean miss was 2.55 eV (89%), with every sign right. Most of that miss is from two shifts in SiO₂ between forms of opposite charge, which it made about 2.5 times too large.", "known_error": "In our tests in r²SCAN, a cell about twice as large moved 35 shifts at 16 charged defects by a mean 0.02 eV (1.5% of their mean size) and at most 0.08, and 12 shifts at 6 neutral ones by a mean 0.04 eV (6%) and at most 0.15, at a deep defect in silicon. A cutoff of 600 eV with harder PAW files for the light elements moved 20 shifts by a mean 0.01 eV (0.7%). Like atoms' core levels in the perfect cells differ by up to 0.04 eV, and mostly by under 0.01, so a shift of under 0.1 eV means little. Searching 61 defects again, with three times the random moves, found a lower state at 7 of their 183 stable charges (4%).", "lines": [{"line": "N 1s", "atom": "N1", "which": "the defect's own N", "neighbours_in_r²SCAN": "4 Ga at 1.86 to 1.98 Å", "Bader_charge_in_r²SCAN_e": -1.57, "against": "the line of N_O(-1) in the same crystal", "shift_eV": {"r²SCAN": 0.25, "HSE06": 0.26, "PBEsol": 0.24}, "agreement_between_methods": "The three methods agree on the sign. They span 0.02 eV, or 8% of their mean size.", "parts_in_r²SCAN_eV": {"initial_state": 0.35, "screening": -0.1}, "alignment_and_images_included_in_r²SCAN_eV": -0.02, "reference_sites_in_r²SCAN": [{"neighbours": "4 Ga at 1.85 to 1.97 Å", "Bader_charge_e": -1.59}]}, {"line": "Ga 2p", "atom": "Ga5", "which": "the Ga whose bonds the defect changes most, or one of several such, which is on or near a site of its own, 1.9 Å from the nearest part of the defect", "neighbours_in_r²SCAN": "4 O at 1.92 to 2.12 Å and 1 N at 1.94 Å", "Bader_charge_in_r²SCAN_e": 1.82, "against": "the line of Ga on the same kind of site in the perfect crystal", "shift_eV": {"r²SCAN": -0.5, "HSE06": -0.5, "PBEsol": -0.46}, "shift_from_the_mean_line_of_all_its_sites_eV": {"r²SCAN": -0.55, "HSE06": -0.55, "PBEsol": -0.53}, "agreement_between_methods": "The three methods agree on the sign. They span 0.04 eV, or 8% of their mean size.", "parts_in_r²SCAN_eV": {"initial_state": -0.2, "screening": -0.3}, "alignment_and_images_included_in_r²SCAN_eV": -0.31, "reference_sites_in_r²SCAN": [{"share": 0.5, "neighbours": "4 O at 1.84 to 1.87 Å", "Bader_charge_e": 1.91, "shift_from_the_mean_eV": 0.04}, {"is_this_atom's": true, "share": 0.5, "neighbours": "6 O at 1.94 to 2.08 Å", "Bader_charge_e": 2.0, "shift_from_the_mean_eV": -0.04}]}, {"line": "O 1s", "atom": "O9", "which": "of the O at and around the defect, the one with the largest initial-state shift, which is on or near a site of its own, 2.7 Å from the nearest part of the defect", "neighbours_in_r²SCAN": "4 Ga at 1.85 to 2.14 Å", "Bader_charge_in_r²SCAN_e": -1.31, "against": "the line of O on the same kind of site in the perfect crystal", "shift_eV": {"r²SCAN": -0.63, "HSE06": -0.65, "PBEsol": -0.61}, "shift_from_the_mean_line_of_all_its_sites_eV": {"r²SCAN": -0.53, "HSE06": -0.55, "PBEsol": -0.5}, "agreement_between_methods": "The three methods agree on the sign. They span 0.04 eV, or 6% of their mean size.", "parts_in_r²SCAN_eV": {"initial_state": -0.6, "screening": -0.03}, "alignment_and_images_included_in_r²SCAN_eV": -0.3, "reference_sites_in_r²SCAN": [{"is_this_atom's": true, "share": 0.33, "neighbours": "4 Ga at 1.87 to 2.08 Å", "Bader_charge_e": -1.31, "shift_from_the_mean_eV": 0.1}, {"share": 0.33, "neighbours": "3 Ga at 1.84 to 1.94 Å", "Bader_charge_e": -1.3, "shift_from_the_mean_eV": 0.12}, {"share": 0.33, "neighbours": "3 Ga at 1.84 to 1.94 Å", "Bader_charge_e": -1.3, "shift_from_the_mean_eV": -0.22}]}], "structure_in_r²SCAN": {"shape": "One N lies on a 4-fold site of O, with 4 Ga at 1.86 to 1.98 Å. A 3-fold site of O is empty, 2.86 Å from the N. Of the host's other atoms, these have drawn together: Ga–Ga from 3.04 to 2.49 Å. The empty site of O is of kind 2 of 3, which has 3 Ga at 1.84 to 1.94 Å in the perfect crystal. The site of O that holds N is of kind 1 of 3, which has 4 Ga at 1.87 to 2.07 Å in the perfect crystal.", "largest_force_eV_per_Å": 0.02, "triplet_above_the_closed_shell_at_this_structure_and_k_point_eV": 3.14, "nearest_and_most_shifted_atoms": {"columns": "atom, x, y and z (Å from the defect's middle), Bader charge (e), and initial-state shift (eV; Ga 2p, N 1s and O 1s) from its own site in the perfect crystal, or for one of the defect's own atoms from its reference", "rows": ["N1 0.890 -0.740 0.840 -1.57 +0.35", "Ga2 -1.818 1.979 -1.111 +1.30 -0.21", "Ga3 -1.816 -0.511 -1.118 +1.32 -0.25", "Ga4 -0.441 -0.775 2.137 +1.83 -0.63", "Ga5 1.196 0.683 -0.449 +1.82 -0.20", "Ga6 2.693 -0.790 1.613 +1.93 -0.49", "Ga7 0.990 -2.222 -0.469 +1.94 -0.61", "O8 1.429 -0.755 -1.734 -1.31 -0.44", "O9 2.948 -2.354 0.180 -1.31 -0.60", "O10 3.025 0.820 0.175 -1.32 -0.45", "O11 1.294 2.186 -1.641 -1.29 -0.05", "O12 -1.488 0.748 1.853 -1.31 -0.34", "O13 -0.925 -2.160 -0.882 -1.29 -0.53", "O14 -0.918 3.633 -0.831 -1.29 -0.36", "O15 2.436 0.776 2.762 -1.30 -0.40", "O16 2.402 -2.330 2.767 -1.30 -0.35", "O17 -2.349 2.245 -2.900 -1.30 -0.49", "O18 -2.360 -0.767 -2.910 -1.30 -0.53", "O19 -3.217 -0.774 0.187 -1.31 -0.54", "O20 -3.227 2.266 0.182 -1.31 -0.50"]}, "references": {"N_O(-1)": "One N lies on a 4-fold site of O, with 4 Ga at 1.85 to 1.97 Å. The site of O that holds N is of kind 1 of 3, which has 4 Ga at 1.87 to 2.07 Å in the perfect crystal."}, "primitive_cell_Å": ["0.0000 3.0398 0.0000", "-1.3888 0.0000 5.6410", "6.1283 -1.5199 0.0022"], "supercell_matrix": [[-2, -2, -1], [-4, 1, 0], [1, -1, -2]], "nearest_image_Å": 12.6}, "run_times": ["r²SCAN relaxation in VASP, with core levels and a triplet's single point, 2 runs (169 to 170 atoms): 1,278 to 2,356 s each on 16 vCPUs (AMD EPYC).", "r²SCAN relaxation of the perfect cell in VASP, with core levels (170 atoms): 1,010 s on 16 vCPUs (AMD EPYC).", "r²SCAN single point in VASP, and its Bader charges in critic2, 3 runs (169 to 170 atoms): 513 to 771 s each on 16 vCPUs (AMD EPYC).", "r²SCAN single points without a core hole and with each, in VASP, from a semilocal warm-up, 4 runs (169 to 170 atoms): 1,488 to 2,273 s each on 16 vCPUs (AMD EPYC).", "HSE06 single point without a core hole, in VASP, from a semilocal warm-up, 3 runs (169 to 170 atoms): 2,408 to 3,207 s each on 16 vCPUs (AMD EPYC, Intel Xeon).", "HSE06 single point with a core hole, in VASP, from a semilocal warm-up, 9 runs (169 to 170 atoms): 2,048 to 4,053 s each on 16 vCPUs (AMD EPYC, Intel Xeon).", "PBEsol single points without a core hole and with each, in VASP, from a semilocal warm-up, 4 runs (169 to 170 atoms): 427 to 1,279 s each on 16 vCPUs (AMD EPYC, Intel Xeon).", "PBEsol single point without a core hole, in VASP, from a semilocal warm-up (170 atoms): 371 s on 16 vCPUs (AMD EPYC)."]}